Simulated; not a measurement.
{"formula": "YZrPd2", "space_group": "Amm2", "property": "optical response and colour of a metal", "method": {"name": "r²SCAN", "program": "dft", "known_error": "In our tests on 21 metals, its reflectance near 633 nm missed the measured one by 4 percentage points in the median, but by 19 to 28 in copper, TiN and AuAl₂, and in an earlier test by 38 in VN."}, "notes": ["The spectrum is that of independent particles, without local fields or spin–orbit coupling. The free electrons' damping isn't calculated, but taken as 0.1 eV. The transitions between bands are smeared by 0.1 eV, and their lifetimes, which would smooth peaks and dips, are left out.", "A reflectance is a flat surface's at normal incidence, and the colour is that of its mirror reflection in daylight. They and ε are means over polarisations. The film is free-standing and has that mean ε, and the sunlight is AM1.5G. The sphere is far smaller than the wavelength, and a value for a range is a mean over photon energy.", "The lowest plasmon is taken as the first energy at which ε₁ rises through zero with an ε₂ under 2, or under 5 if that zero is sharp. The strongest peak of energy loss can lie far higher. Over 8 eV ε₁ often grazes zero, so the plasmon can be many eV wide, and another zero could have counted. Its energy hasn't been tested against measurement."], "values": {"unscreened_plasma_energy_of_free_electrons_eV": 3.79, "least_unscreened_plasma_energy_over_polarisations_eV": 3.61, "polarisation_of_plasmon_and_onset": "none, as they are those of the mean ε", "lowest_plasmon_eV": 11.9, "interband_onset_eV": null, "reflectance_percent": {"450 nm": 44, "550 nm": 51, "633 nm": 54, "650 nm": 54}, "permittivity_at_633_nm": {"ε1": -1.0, "ε2": 19}, "interband_ε2": {"0.5 eV": 67, "0.75 eV": 50, "1 eV": 37, "1.25 eV": 23, "1.5 eV": 18, "2 eV": 18, "3 eV": 11, "5 eV": 9.2}, "plasmonic_quality_−ε1/ε2_at_633_nm": 0.06, "colour_CIELAB": {"L*": 77, "a*": 0, "b*": 7, "C*": 7}, "sunlight_absorbed_by_an_opaque_piece_percent": 43, "daylight_through_a_10_nm_film_percent": 28, "width_of_hyperbolic_range_eV": 0.0, "absorption_of_a_small_sphere_in_water_um2_per_um3": {"400 to 700 nm": 19, "700 to 1350 nm": 6.5}, "mean_interband_ε2_from_800_to_2500_nm": 37}, "structure": {"cell": {"a": 4.517, "b": 3.513, "c": 10.326}, "sites": [["Y", "2a", 0, 0, 0], ["Zr", "2b", 0.5, 0, 0.2784], ["Pd", "2a", 0, 0, 0.731], ["Pd", "2b", 0.5, 0, 0.5562]], "relaxed_in": "r²SCAN", "starting_structure": "a calculated one from the Open Quantum Materials Database"}, "ground_state": {"method": "r²SCAN", "program": "dft", "energy_above_hull_meV_per_atom": 40, "magnetic_order": "none"}, "notes_on_the_results": {"notes": ["The free electrons' plasma energy is 3.79 eV (3.8 along a, 4.0 along b and 3.6 along c). The mean ε₁ first rises through zero at 1.65 eV, but with an ε₂ of 18 that is too damped to count as a plasmon. The lowest zero that is sharp, or has little loss, is the plasmon at 11.90 eV.", "The mean ε₂ of the transitions between bands is already over 1 at 0.3 eV, the lowest energy that is looked at, so no onset is given. A clear window, in which it stays under 1 just above the plasmon, is looked for only where the plasmon lies under 5 eV.", "At 633 nm, by axis, ε is −2.3 + 15i along a, −4.3 + 20i along b and 3.5 + 21i along c. Depending on the polarisation, it reflects 53% along a, 58% along b and 52% along c, a contrast of 6 points.", "The absorption of a small sphere of it in water has no strong, clear peak between 0.5 and 5 eV, but rises to 57 μm² per μm³ by 5 eV. The sphere's plasmon needs ε₁ near −3.5 and a small ε₂.", "From 2.29 eV to 3.36 eV, ε₁ is negative for one polarisation and positive for another, and that is the widest of several such stretches. But to count as hyperbolic it has to be larger in size than ε₂ in both, and no such range is 0.05 eV wide. Within that stretch it comes nearest at 2.60 eV, where ε is 4.3 + 7.3i along a, −4.8 + 12i along b and −3.5 + 11i along c."]}, "run_times": {"this_property": ["r²SCAN single point with independent-particle optics (4 atoms, 756 k-points, 378-point k-mesh for the optics, 76 bands, k·p interpolation between the k-points): 62 s on 4 vCPUs (AMD EPYC)."]}}